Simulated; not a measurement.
{"subject": "Segregation of Ta in place of Ni to the Σ9 (221)[1-10] symmetric tilt boundary of NiAl (CsCl type)", "series": ["Guests in place of Ni at the Σ9 (221)[1-10] symmetric tilt boundary of NiAl (CsCl type), in which the guest changes", "Ta in place of Ni at the grain boundaries of NiAl (CsCl type), in which the boundary changes"], "method": "Plane-wave PAW r²SCAN, at a cutoff of 480 eV, with no spin–orbit coupling, zero-point energy or entropy. The periodic cell has 168 sites and one guest for every 0.74 nm² of the boundary, 8.6 Å from its images. Its size is fixed, and its second boundary, whose atoms are held, is 13.9 Å away. The learned potential PET-MAD proposed forms at the boundary from 48 starts. r²SCAN relaxed 6 of those forms, mostly the likeliest to be lowest. The perfect crystal, in a cell of 128 sites, was searched likewise. Throughout, the perfect crystal included, the guest replaces one Ni atom. It may prefer another sort of site, which isn't compared here. A guest beside a vacancy wasn't tried, and a large one may lie lower there. Relaxations ran to 0.015 eV/Å, looser than the program's default, on 5 k-points with a Gaussian smearing of 0.25 eV. Each energy is a single point on 30 k-points, at a smearing of 0.15 eV, with a search for lower electronic states, extrapolated to no smearing. In those the program solves a few k-points and interpolates to the rest, which isn't its default, and the search's trials take a coarser mesh. The other cells' meshes are about as dense. The other methods are such single points on r²SCAN's lowest structures, scaled to their own volume of NiAl: PBEsol (360 eV, lengths × 0.9993) and RPBE (360 eV, lengths × 1.0186). Neighbours are an element's atoms up to 1.25 times as far as its nearest. A Bader charge is left out where the program warned that the basins are ill-defined. A segregation energy is a form's energy less that of the guest's lowest form in the perfect crystal, so a negative one means that the boundary binds it. The perfect crystal's lowest form was also relaxed in r²SCAN in a cell of 432 sites. That changes its lowest energy by -0.10 eV in r²SCAN, and the segregation energies count from there. PBEsol and RPBE take r²SCAN's change. Whether the guest would dissolve or precipitate isn't tested.", "known_errors": "In our tests on 6 cases in conducting compounds, twice the area moved the lowest segregation energy by 0.03 eV on average (3% of the mean size, and at most 0.05 eV), and the change in the work of separation by 0.02 eV on average (2% of the mean size, and at most 0.03 eV). Harder searches on other potentials found a form over 0.05 eV lower, in the bulk or at the boundary, in 1 of 20 random cases, and on the faces in 1 of 20. The wider cells were of NiAl, RuAl and TiN, the searches were in those, ZrN and TaN, and neither had a silicide or an antisite. ", "lab_check": "Too few measurements could be compared to pass or fail our segregation energies in conducting compounds. Against the only one, a loosely measured free energy in NiAl, r²SCAN bound the guest too strongly, by 438% of the measured size.", "clean_boundary": {"method": "r²SCAN", "crystal": "CsCl type", "sigma": 9, "disorientation_deg": 38.94, "energy_J_m2": 1.198, "excess_volume_A": 0.5, "roomiest_hole_radius_A": 2.11, "roomiest_hole_radius_in_the_bulk_A": 1.6, "repeat_in_coincidence_cells": 1, "found_by": "A search of 5,180 trials on interatomic potentials, ranked by the learned PET-MAD, varied the grains' slide, the boundary's number of atoms and its repeat, at the crystal's composition. r²SCAN relaxed the lowest candidates, and this is the lowest of those that ended soundly, or the simplest that ties with it. Another form lies within 3% of its energy."}, "in_the_perfect_crystal": [{"form": "in place of Ni", "r²SCAN": {"site_without_the_guest": {"neighbours": "8 Al at a mean 2.48 Å and 6 Ni at a mean 2.86 Å", "Voronoi_volume_A3": 11.7}, "guest_to_neighbours_A": {"Al": [2.62, 2.62, 2.62, 2.62, 2.62, 2.62, 2.62, 2.62], "Ni": [2.85, 2.85, 2.86, 2.86, 2.86, 2.86]}, "guest_Voronoi_volume_A3": 13.2, "largest_move_of_the_host_A": 0.14, "guest_Bader_charge_e": -1.53}}], "at_the_boundary": [{"form": "in place of Ni, 1.4 Å from the plane", "such_places_per_nm2": 4.06, "r²SCAN": {"site_without_the_guest": {"neighbours": "8 Al at a mean 2.53 Å and 4 Ni at a mean 2.68 Å", "Voronoi_volume_A3": 11.9}, "guest_to_neighbours_A": {"Ni": [2.51, 2.52, 2.86, 2.96, 2.97, 2.98], "Al": [2.61, 2.62, 2.62, 2.68, 2.73, 2.74, 2.74, 2.76]}, "guest_Voronoi_volume_A3": 13.4, "largest_move_of_the_host_A": 0.34, "guest_Bader_charge_e": -0.61, "segregation_energy_eV": -1.44}}, {"form": "in place of Ni, 1.6 Å from the plane (the roomiest site)", "such_places_per_nm2": 4.06, "r²SCAN": {"site_without_the_guest": {"neighbours": "8 Al at a mean 2.54 Å and 5 Ni at a mean 2.81 Å", "Voronoi_volume_A3": 12.2}, "guest_to_neighbours_A": {"Ni": [2.51, 2.51, 2.8, 2.87, 2.87], "Al": [2.61, 2.62, 2.62, 2.64, 2.67, 2.69, 2.88, 2.88]}, "guest_Voronoi_volume_A3": 13.5, "largest_move_of_the_host_A": 0.27, "guest_Bader_charge_e": -0.81, "segregation_energy_eV": -0.65}}, {"form": "in place of Ni, 1.4 Å from the plane (the tightest site)", "such_places_per_nm2": 4.06, "r²SCAN": {"site_without_the_guest": {"neighbours": "7 Al at a mean 2.55 Å and 5 Ni at a mean 2.57 Å", "Voronoi_volume_A3": 11.5}, "guest_to_neighbours_A": {"Ni": [2.43, 2.46, 2.53, 2.53, 2.61], "Al": [2.61, 2.61, 2.61, 2.81, 2.81, 2.82, 2.84]}, "guest_Voronoi_volume_A3": 12.8, "largest_move_of_the_host_A": 0.26, "segregation_energy_eV": -0.51}}, {"form": "in place of Ni, 2.8 Å from the plane", "such_places_per_nm2": 4.06, "r²SCAN": {"site_without_the_guest": {"neighbours": "7 Al at a mean 2.47 Å and 5 Ni at a mean 2.72 Å", "Voronoi_volume_A3": 11.8}, "guest_to_neighbours_A": {"Ni": [2.36, 2.63, 2.77, 2.9, 2.91], "Al": [2.67, 2.67, 2.67, 2.68, 2.69, 2.69, 2.73]}, "guest_Voronoi_volume_A3": 13.8, "largest_move_of_the_host_A": 0.39, "guest_Bader_charge_e": -0.59, "segregation_energy_eV": -0.36}}, {"form": "in place of Ni, 2.7 Å from the plane", "such_places_per_nm2": 4.06, "r²SCAN": {"site_without_the_guest": {"neighbours": "7 Al at a mean 2.46 Å and 5 Ni at a mean 2.71 Å", "Voronoi_volume_A3": 11.7}, "guest_to_neighbours_A": {"Ni": [2.47, 2.62, 2.66, 2.79, 2.79], "Al": [2.61, 2.66, 2.67, 2.68, 2.68, 2.72, 2.72]}, "guest_Voronoi_volume_A3": 13.7, "largest_move_of_the_host_A": 0.29, "segregation_energy_eV": -0.35}}, {"form": "in place of Ni, 1.3 Å from the plane", "such_places_per_nm2": 4.06, "r²SCAN": {"site_without_the_guest": {"neighbours": "7 Al at a mean 2.54 Å and 4 Ni at a mean 2.56 Å", "Voronoi_volume_A3": 12.0}, "guest_to_neighbours_A": {"Ni": [2.39, 2.53, 2.56, 2.56], "Al": [2.6, 2.67, 2.71, 2.78, 2.78, 2.82, 2.82]}, "guest_Voronoi_volume_A3": 13.9, "largest_move_of_the_host_A": 0.3, "segregation_energy_eV": -0.3}}], "lowest_form": {"segregation_energy_eV": {"r²SCAN": -1.44, "PBEsol": -1.29, "RPBE": -1.2}, "agreement": "The methods agree on the sign. In r²SCAN, PBEsol and RPBE the boundary binds the guest. They span 0.24 eV, or 17% of the largest."}, "cohesion": {"method": "The cell is parted at a weak cut, though not the weakest, by 13 Å of vacuum, with a dipole correction, and relaxed. The change in the work of separation is the guest's energy on the faces less that in its lowest form at the boundary (Rice and Wang's measure), so a positive one strengthens it and a negative one embrittles it. This is ideal brittle parting, with no plasticity, and it matters only as far as the guest gathers there. r²SCAN relaxed 3 of the potential's forms on the faces.", "lab_check": "Too few measurements could be compared to pass or fail our changes to cohesion in conducting compounds. r²SCAN had the right sign for 0 of 2 guests that mechanical tests find to strengthen NiAl's boundaries, or for 2 of 2 with the guest left where the cut finds it. No other compound was checked.", "doubts": ["Some of these results are doubtful; see the notes after them."], "with_the_guest_in_its_lowest_form_on_or_just_under_either_face": {"form": "in place of Ni, 2.3 Å beneath the outermost plane of a face that ends in Ni", "r²SCAN": {"site_without_the_guest": {"neighbours": "7 Al at a mean 2.56 Å and 5 Ni at a mean 2.53 Å", "Voronoi_volume_A3": 11.6}, "guest_to_neighbours_A": {"Ni": [2.35, 2.5, 2.53, 2.56, 2.56, 2.69], "Al": [2.67, 2.77, 2.78, 2.8, 2.84, 2.89, 2.92]}, "guest_Voronoi_volume_A3": 13.1, "largest_move_of_the_host_A": 1.95, "guest_Bader_charge_e": 0.81, "change_in_work_function_eV": 0.02}}, "with_the_guest_left_where_that_cut_finds_it": {"form": "in place of Ni, 0.5 Å beyond the outermost plane of a face that ends in Ni", "r²SCAN": {"site_without_the_guest": {"neighbours": "4 Al at a mean 2.38 Å and 3 Ni at a mean 2.57 Å"}, "guest_off_that_site_A": 0.54, "guest_to_neighbours_A": {"Ni": [2.46, 2.46], "Al": [2.6, 2.71, 2.71, 2.76]}, "largest_move_of_the_host_A": 0.09, "guest_Bader_charge_e": -0.18, "change_in_work_function_eV": -0.36, "segregation_energy_eV": -1.14}, "change_in_work_of_separation_eV_per_guest": {"r²SCAN": 0.3, "PBEsol": 0.29, "RPBE": 0.5}}, "notes_on_the_results": {"doubts": ["A form that counts on the faces moves three or more of the host's atoms by over 0.6 Å in this narrow cell, so its energy may depend on the coverage. "]}}, "structure": {"about": "The lowest form at the boundary, relaxed in r²SCAN, in Å, from the guest outwards. The boundary is normal to z.", "cell": [[6.075, 6.075, 0.0], [-6.075, 6.075, 0.0], [0.0, 0.0, 27.729]], "atoms": "Ta 0.00 0.00 0.00; Ni 2.02 -1.47 -0.26; Ni -2.02 -1.48 -0.26; Al 0.00 -1.68 -2.00; Al -2.11 1.35 0.76; Al 2.11 1.35 0.75; Al 0.00 -2.20 1.53; Al 0.00 0.62 2.66; Al 2.07 0.37 -1.77; Al -2.07 0.37 -1.77; Al 0.00 2.47 -1.23; Ni 0.00 2.59 1.23; Ni -1.95 -0.77 2.09; Ni 1.95 -0.77 2.09; Ni 0.00 0.74 -2.88; Ni 4.05 0.21 -0.18; Ni -4.05 0.21 -0.18; Ni -2.05 2.01 3.04; Ni 2.06 2.01 3.04; Ni -2.00 -3.51 1.20; Ni 2.01 -3.51 1.20; Ni 0.00 -1.42 4.00; Al -2.01 -3.65 -1.26; Al 2.01 -3.65 -1.26; Ni -2.03 2.37 -3.12; Ni 2.03 2.37 -3.13; Ni 0.00 -1.31 -4.37; Ni 0.00 4.65 -0.24; Al -4.03 -1.99 1.29; Al 4.03 -1.99 1.29; Al 4.07 -1.61 -1.83; Al -4.07 -1.61 -1.83; Al -4.05 0.54 2.51; Al 4.05 0.54 2.51; Al 0.00 3.29 3.55; Al -2.03 -0.07 4.45; Al 2.03 -0.07 4.45; Ni 0.00 -3.75 -3.15; Al 2.00 -2.78 3.51; Al -2.00 -2.78 3.51; Al 2.03 0.15 -4.52; Al -2.02 0.15 -4.52; Al 0.00 -4.92 0.76; Ni 4.05 0.74 -2.95; Ni -4.05 0.74 -2.95; Al -2.03 -2.65 -3.82; Al 2.03 -2.65 -3.82; Al 0.00 3.44 -3.78; Ni 0.00 1.27 4.98; Ni 0.00 -4.16 3.03; Ni 0.00 1.39 -5.24; Ni 0.00 5.19 2.14; Ni -4.01 -1.44 3.90; Ni 4.01 -1.44 3.90; Al 0.00 -5.74 -1.78; Ni -4.04 -1.33 -4.32; Ni 4.04 -1.33 -4.32; Al -2.04 2.62 5.41; Al 2.04 2.62 5.41; Al 0.00 -0.78 6.36; Al 0.00 -3.48 5.40; Ni -4.06 1.26 4.90; Ni 4.06 1.25 4.90; Al 0.00 -3.32 -5.67; Ni -2.01 -2.12 5.88; Ni 2.02 -2.12 5.88; Al -2.02 2.76 -5.64; Al 2.02 2.76 -5.64; Al 0.00 -0.56 -6.65; Ni -2.02 -1.89 -6.13; Ni 2.03 -1.89 -6.13; Ni 4.06 1.40 -5.26; Ni -4.06 1.40 -5.26; Ni 0.00 3.95 5.92; Ni 2.03 0.58 6.86; Ni -2.03 0.58 6.86; Ni -2.03 0.78 -7.05; Ni 2.03 0.78 -7.05; Ni 0.00 4.18 -6.12; Al 0.00 5.96 4.45; Al 0.00 -5.94 -4.54; Al -4.05 -0.79 6.32; Al 4.05 -0.79 6.32; Al 0.00 1.93 7.31; Al -4.05 -0.58 -6.62; Al 4.05 -0.58 -6.62; Al 0.00 2.13 -7.56; Ni 0.00 -2.84 7.79; Ni 0.00 -2.60 -8.03; Al -4.05 1.92 7.27; Al 4.06 1.92 7.27; Al -2.02 -1.42 8.26; Al 2.03 -1.42 8.26; Ni 0.00 -0.07 8.66; Ni -2.03 3.24 7.80; Ni 2.03 3.24 7.80; Al -2.02 -3.94 -7.57; Al 2.02 -3.94 -7.58; Ni 0.00 -5.52 6.85; Al -2.02 -1.24 -8.50; Al 2.03 -1.24 -8.50; Ni 0.00 -5.31 -7.07; Ni -2.03 3.47 -8.01; Ni 2.03 3.47 -8.01; Ni 0.00 0.12 -9.01; Al 0.00 4.65 8.27; Ni -4.04 -0.06 8.64; Ni 4.05 -0.07 8.64; Al -2.02 1.19 9.37; Al 2.03 1.19 9.37; Al 0.00 4.82 -8.50; Al -2.02 1.45 -9.45; Al 2.03 1.45 -9.45; Ni -4.05 0.11 -9.00; Ni 4.05 0.11 -9.00; Ni 0.00 2.66 9.60; Al 0.00 -2.11 10.13; Ni 0.00 2.81 -9.96; Ni -2.02 -3.42 9.58; Ni 2.03 -3.42 9.58; Al 0.00 -4.62 -9.46; Al 0.00 -1.90 -10.37; Al 0.00 -4.89 9.37; Ni -2.02 -3.26 -9.97; Ni 2.03 -3.26 -9.97; Ni 0.00 0.58 10.95; Ni -2.02 -1.03 10.78; Ni 2.03 -1.03 10.78; Al -2.02 3.97 10.13; Al 2.03 3.97 10.13; Ni -2.03 -0.61 -10.87; Ni 2.03 -0.61 -10.87; Al -4.05 -1.90 -10.37; Al 4.05 -1.90 -10.37; Al 0.00 0.85 -11.40; Ni -4.05 0.58 10.95; Ni 4.05 0.58 10.95; Ni 0.00 5.05 10.78; Al -4.05 0.84 -11.39; Al 4.05 0.84 -11.39; Ni -2.02 2.24 -11.74; Ni 2.03 2.24 -11.74; Ni 0.00 5.46 -10.87; Al -2.02 1.01 12.11; Al 2.03 1.01 12.11; Ni 0.00 -3.83 -11.74; Al 0.00 2.95 12.06; Al -2.02 -3.12 12.06; Al 2.03 -3.12 12.06; Al 0.00 -1.10 12.65; Ni 0.00 -1.20 -12.66; Al -2.02 -2.67 -12.64; Al 2.03 -2.67 -12.64; Al 0.00 3.40 -12.64; Al 0.00 -5.06 12.11; Al -2.02 0.17 -13.12; Al 2.03 0.17 -13.12; Al -4.05 -1.10 12.65; Al 4.05 -1.10 12.65; Ni -4.05 -1.20 -12.66; Ni 4.05 -1.20 -12.66; Ni 0.00 1.13 13.69; Ni 0.00 -3.28 13.63; Ni -2.02 2.79 13.63; Ni 2.03 2.79 13.63; Ni -4.05 1.13 13.69; Ni 4.05 1.13 13.69; Al 0.00 -5.91 -13.12"}, "run_times": ["relaxations with the learned potential PET-MAD, which propose the guest's sites, 3 runs (128 to 168 atoms): 65 to 321 s each on 16 vCPUs (AMD EPYC).", "r²SCAN relaxation, 11 runs (128 to 168 atoms): 86 to 769 s each on 8 vCPUs (AMD EPYC, AMD EPYC 9755, Intel Xeon).", "r²SCAN single point, with a search for lower electronic states, in the DFT code, 2 runs (128 atoms): 30 to 32 s each on one H200.", "r²SCAN single point, with a search for lower electronic states, in the DFT code, 7 runs (128 to 432 atoms): 42 to 261 s each on one H100.", "PBEsol stresses of the perfect crystal, for its lattice, in the DFT code (2 atoms): 5 s on 16 vCPUs (AMD EPYC).", "PBEsol single point, with a search for lower electronic states, in the DFT code, 3 runs (128 to 168 atoms): 20 to 27 s each on one H200.", "PBEsol single point, with a search for lower electronic states, in the DFT code (128 atoms): 56 s on 16 vCPUs (AMD EPYC).", "RPBE stresses of the perfect crystal, for its lattice, in the DFT code (2 atoms): 7 s on 16 vCPUs (AMD EPYC).", "RPBE single point, with a search for lower electronic states, in the DFT code, 2 runs (128 to 168 atoms): 24 s each on one H200.", "RPBE single point, with a search for lower electronic states, in the DFT code (128 atoms): 88 s on 16 vCPUs (AMD EPYC).", "r²SCAN single point, with a search for lower electronic states, in the DFT code, 7 runs (168 atoms): 582 to 1,427 s each on 16 vCPUs (AMD EPYC, AMD EPYC 9755, Intel Xeon Platinum 8488C).", "PBEsol single point, with a search for lower electronic states, in the DFT code, 3 runs (168 atoms): 30 to 35 s each on one H100.", "RPBE single point, with a search for lower electronic states, in the DFT code, 4 runs (168 atoms): 28 to 47 s each on one H100.", "r²SCAN relaxation (168 atoms): 17 s on one H200.", "r²SCAN relaxation, 3 runs (168 atoms): 253 to 828 s each on 16 vCPUs (AMD EPYC, Intel Xeon 6975P-C).", "r²SCAN relaxation, 3 runs (168 to 432 atoms): 16 to 31 s each on one H100."]}